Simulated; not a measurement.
{"formula": "Gd3MoO7", "space_group": "P2_12_12_1", "property": "surface energy and band edges", "of": {"face": "(0 1 1)", "terminations": ["half a plane of O, with O at 0.23 Å, O at 0.47 Å, 2 O at 0.75 Å, 2 O at 0.93 Å, 3 Gd at 1.35 Å, 2 Mo at 1.46 Å, 3 Gd at 1.57 Å, 2 O at 1.99 Å, 2 O at 2.17 Å, O at 2.45 Å, O at 2.69 Å, 2 O at 2.94 Å and 2 O at 3.55 Å beneath it as cut", "half a plane of O, with 2 O at 0.58 Å, O at 0.72 Å, 3 O at 0.97 Å, 2 Gd at 1.34 Å, Gd2Mo2 at 1.54 Å, 2 Gd at 1.74 Å, 3 O at 2.12 Å, O at 2.37 Å, 2 O at 2.51 Å, 2 O at 3.11 Å and O at 3.37 Å beneath it as cut"]}, "method": {"name": "r²SCAN+U (U = 2.7 eV on Mo) on a slab, with HSE06 for the band edges that are marked so", "program": "dft", "known_error": "Magnets with a gap are untested, and on ten faces of other crystals ionisation energies were on average 0.8 eV too low in r²SCAN and 0.4 eV off in HSE06, and up to 1.7 and 1.1 too low. No slab in those tests had a U."}, "notes": ["Those differ slightly, which adds to the error of any difference between the runs, and can by itself fail a check.", "The slab was started in the crystal's magnetic order, and no other was tried at the face.", "The band edges are the crystal's own, and leave out the face's states in the gap, which either side may hold.", "The moments are sizes, for each element's outermost atoms, however deep those lie. Each is within a sphere whose radius is about 0.4 of its atom's shortest bond, so a change in that bond at the face changes the value by that alone.", "The cut leaves half of one plane on each side, and a face that ends in a whole plane can have very different values.", "The cut breaks 14.4 Gd–O (2.30 to 2.56 Å) and 2.1 Mo–O (2.02 Å) bonds per nm², for the two new faces together.", "The slab's two sides differ, so its energy and stress are their means, and any pair of numbers is in the order of the terminations.", "The slab is bare and stoichiometric. A learned potential (PET-OMat, with Tb for Gd) chose its cut and starting positions, from which r²SCAN+U relaxed it, with its middle held. A reconstruction may have been missed.", "The remaining notes are on the crystal's structure and ground state.", "The gap in r²SCAN+U may be too narrow, but a U on Mo or W can also open a gap in a crystal that is really a metal.", "r²SCAN+U can choose the wrong magnetic order, or give one to a crystal that really has none."], "caution": "Some of these results are doubtful; see the notes after them.", "values": {"mean_surface_energy_J_per_m2": 1.0, "ionisation_energy_eV": [5.08, 5.27], "electron_affinity_eV": [3.4, 3.6], "ionisation_energy_hse06_eV": [5.12, 5.29], "electron_affinity_hse06_eV": [3.16, 3.33], "filled_surface_states_above_valence_top_eV": 0.82, "mean_tensile_surface_stress_averaged_over_directions_N_per_m": 1.8, "outer_atoms_move_out_from_slab_middle_A": [{"O": -0.12}, {"O": -0.12}], "moment_within_spheres_of_topmost_atoms_μB": [{"Gd": 6.81, "Mo": {"least": 0, "greatest": 0.86}}, {"Gd": 6.82, "Mo": {"least": 0, "greatest": 1.02}}], "their_moment_within_spheres_in_the_crystal_μB": [{"Gd": 6.84, "Mo": 0.48}, {"Gd": 6.85, "Mo": 0.48}]}, "structure": {"cell": {"a": 7.489, "b": 7.473, "c": 10.569}, "sites": [["Gd", "4a", 0.038, 0.0134, 0.2443], ["Gd", "4a", 0.1987, 0.2535, 0.5173], ["Gd", "4a", 0.217, 0.2444, 0.9673], ["Mo", "4a", 0.004, 0.5, 0.7495], ["O", "4a", 0.0006, 0.7674, 0.3826], ["O", "4a", 0.038, 0.7483, 0.116], ["O", "4a", 0.0892, 0.2539, 0.7432], ["O", "4a", 0.1244, 0.5535, 0.6023], ["O", "4a", 0.1799, 0.9626, 0.6246], ["O", "4a", 0.1977, 0.5323, 0.8724], ["O", "4a", 0.2169, 0.961, 0.8725]], "relaxed_in": "r²SCAN+U (U = 2.7 eV on Mo)", "starting_structure": "a calculated one from the Materials Project", "slab": {"atoms": 132, "thickness_A": 18.3, "surface_cell": {"a": 7.49, "b": 12.94, "gamma": 90.0}}}, "ground_state": {"method": "r²SCAN+U", "program": "dft", "energy_above_hull_meV_per_atom": 3, "magnetic_order": "antiferromagnetic"}, "notes_on_the_results": {"notes": ["Relaxing moves O atoms by up to 1.2 Å, so the values are of a face that has rearranged, and may no longer end as it was cut.", "In HSE06 the crystal and the slab may have their open shells in different states, so its band edges are less sure.", "In the slab's middle, the orbitals that have a U started from the crystal's own filling. Near its faces they went on from a thinner slab's, which had started from that too. The free atoms were slightly shaken. Some or all of the outer Mo ions ended in another filling than the crystal's. The outer ions' other fillings weren't searched, and one may lie lower.", "Another cut of this face, which the learned potential puts about as low or lower, wasn't calculated to the end or failed a check."]}, "run_times": {"this_property": ["The learned potential PET-OMat, first guess at the structure, which DFT may not use (44 atoms): 11 s on 4 vCPUs (AMD EPYC).", "The learned potential PET-OMat, screening and relaxations of candidate slabs, 4 runs: from 1.8 min (at most 96 atoms, 1 face) to 8.1 min (at most 200 atoms, 6 faces) on 16 vCPUs (AMD EPYC), summing to 17 min.", "r²SCAN+U single point, 11 runs (spin-polarised): from 58 s (44 atoms, 24 k-points) to 11 min (132 atoms, 12 k-points, cell with vacuum) on 16 vCPUs (AMD EPYC), summing to 51 min.", "r²SCAN+U relaxation in a fixed cell, 8 runs (spin-polarised): from 2.2 min (44 atoms, 24 k-points, 7 steps) to 15 min (132 atoms, 6 k-points, cell with vacuum, 8 steps) on 16 vCPUs (AMD EPYC), summing to 58 min.", "r²SCAN+U single point with band energies, 3 runs (spin-polarised): from 41 s (44 atoms, 18 k-points, bands at 1 k-point) to 18 min (132 atoms, 12 k-points, bands at 17 k-points, cell with vacuum) on 16 vCPUs (AMD EPYC), summing to 30 min.", "HSE06 single point with band energies (44 atoms, 18 k-points, bands at 3 k-points, spin-polarised): 4.0 min on 32 vCPUs (AMD EPYC).", "PBEsol+U single point, 2 runs (44 atoms, 4 k-points, spin-polarised): 20 to 56 s each on 4 vCPUs (Intel Xeon).", "PBEsol+U search for the lowest filling of the orbitals (44 atoms, 4 k-points, spin-polarised, light settings): 2.2 min on 16 vCPUs (AMD EPYC).", "HSE06 single point with band energies (44 atoms, 18 k-points, bands at 3 k-points, spin-polarised): 23 min on 32 vCPUs (AMD EPYC).", "HSE06 single point (88 atoms, 6 k-points, spin-polarised, cell with vacuum): 2.7 h on 32 vCPUs (AMD EPYC).", "r²SCAN+U single point, unfinished, 2 runs (132 atoms, 6 k-points, spin-polarised, cell with vacuum): 5.0 h each on 32 vCPUs (AMD EPYC).", "Together these used 464 vCPU-hours.", "These runs were for 5 cuts of its faces together."]}}